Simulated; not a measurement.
{"material": "amorphous SiO₂/largely crystalline HfO₂ with an oxide layer of Ac, at 3.6×10¹⁴ cations/cm²", "family": "thinner and thicker dipole layers between amorphous silica and largely crystalline hafnia", "design": {"dopant": "Ac", "codopant": null, "share": 50, "cations": 4}, "added_cations_1e14_per_cm2": {"Ac": 3.63}, "method": "Learned potentials made this structure. NEP89 quenched the two films, and PET-MAD relaxed them, and then, with every mass set to 25 u, melted the middle of the stack at 5000 K, held it at 3200 K for 4.5 ps, cooled it to 1400 K in 9 ps and then to 100 K, and relaxed it. r²SCAN at 500 eV (PAW, Γ point, dipole correction) then relaxed it for up to 12 steps, towards 0.12 eV/Å. Atoms tagged 0 stayed where the potentials put them, and those tagged 2 moved as one body. The undoped stacks' and crystalline oxides' values were calculated beforehand in the DFT code, with the same PAW files. A threshold shift is the vacuum step of a blank, which is the same stack with a layer of HfO₂, less this stack's. The blank's layer has as many cations as this one. What HSE06 adds to the blank is taken from a blank with eight. No cell was tested for whether bonds still join the silica to the hafnia.", "check_against_measurements": "At this dose the method failed its check. With La, Al and Y, mean shifts from the blank were 0.165 V off, where predicting no shift gives 0.166, though the three came out in the measured order. From the stack with no layer, which wasn't the check's zero, they were 0.05 V off. The measured values were interpolated or scaled from other doses, and the other elements and quantities are unchecked at this one. No measured shift was compared for Ac.", "limits": "There is no silicon channel, gate metal or fixed charge, and the layer was put at the interface by hand. The potentials have no explicit long-range electrostatics. PET-MAD's energies favour large dipoles more than r²SCAN's do, so it probably exaggerates differences between layers. The slab's free faces can set its gap. The melt's height is fixed by an assumed volume for each oxide, which the added thickness mostly repeats.", "note": "This is one small glass. Its step scatters from glass to glass by 0.6 to 1.2 V, depending on the layer, so only the mean of many is a prediction. A state's shares are as the DFT code divides it among the atoms, and another division would give other shares.", "zero_of_the_shifts": "The blank only adds HfO₂ to HfO₂, which should shift nothing, yet its vacuum step lies 0.21 ± 0.05 V from that of the stack with no layer, for an unknown cause. So the zero of these shifts is unsure by about that much, and those from the blank were mostly more negative than the measured ones.", "threshold_shift_of_all_cells_V": {"mean": -0.321, "standard_error": 0.074, "cells": 128, "mean_from_the_stack_with_no_layer": -0.108}, "r2SCAN": {"vacuum_step_hafnia_less_silica_eV": -1.448, "slab_gap_eV": 3.961, "highest_filled_state_shares": {"O": 0.92, "Si": 0.03, "Hf": 0.01, "Ac": 0.05}, "lowest_empty_state_shares": {"O": 0.4, "Si": 0.0, "Hf": 0.6, "Ac": 0.0}, "threshold_shift_V": 0.261, "largest_force_left_eV_per_angstrom": 0.076, "dopants": {"Ac": {"effective_coordination_number": 6.27, "oxygen_bond_angstrom": 2.549, "share_of_its_oxygens_on_Si": 0.7, "share_of_its_oxygens_on_Hf": 0.5}}, "Si_O_Si_bridges": 39, "oxygens_on_one_Si": 18, "O_O_bonds": 0}, "structure_from_the_learned_potentials": {"cell_angstrom": [10.5, 10.5, 28.0], "elements": "O O O O O O Si O O O O O Si Si O O Si O O Si O O Si Si O O O Si O Si Si O O O O O Si O O O Si O O Si Si Si O Si Si Si Si Si O O Si Si O O O O O Si O O Si O O O O O O O Hf O Hf Hf O Hf Hf Hf O Hf O O O O O O O Hf Hf O Hf Hf O O O O Hf O O O Hf O O O O Hf O O O O O Hf O O O Hf Hf Hf O Hf O O O Hf Hf O O O O O O O O O O Hf Hf O O O Hf O O Ac O O O Ac O Ac O Ac", "tags": "1101110100001111010000111111010101100110101000101111100111111001100000012111212122221221212121112122112121121112211121111222212211221222212111221111111111", "positions_angstrom": [[6.318, 3.536, 10.742], [5.062, 0.509, 15.259], [5.738, 10.232, 6.151], [1.317, 4.601, 14.808], [4.056, 2.835, 11.802], [4.555, 0.762, 10.489], [6.43, 6.566, 7.379], [8.738, 4.538, 10.456], [1.25, 0.537, 7.264], [0.655, 1.933, 5.143], [3.642, 8.702, 6.589], [6.142, 5.999, 8.901], [4.664, 1.296, 12.002], [4.86, 6.436, 9.851], [10.063, 1.345, 8.962], [5.096, 7.134, 11.31], [0.728, 7.141, 7.78], [2.29, 1.907, 9.295], [9.621, 7.134, 5.233], [8.644, 1.46, 8.118], [10.139, 5.967, 7.537], [3.02, 0.403, 5.471], [4.994, 4.11, 11.383], [3.626, 0.831, 14.591], [5.337, 4.947, 12.742], [8.409, 2.21, 11.598], [9.838, 6.685, 11.406], [9.93, 7.167, 15.378], [0.461, 9.756, 5.038], [4.921, 6.578, 12.876], [0.999, 1.764, 8.3], [4.183, 5.007, 10.311], [2.16, 6.698, 7.127], [0.961, 7.236, 9.376], [5.278, 1.55, 19.175], [4.944, 6.432, 6.664], [1.363, 0.512, 5.647], [7.772, 2.482, 9.001], [10.235, 9.305, 10.398], [7.773, 0.113, 7.892], [3.335, 0.629, 9.42], [8.379, 9.39, 5.721], [7.897, 2.772, 14.199], [7.14, 9.61, 6.778], [4.124, 10.233, 6.528], [3.674, 7.267, 7.3], [6.097, 1.543, 12.701], [10.28, 2.947, 6.128], [9.96, 5.043, 11.417], [0.289, 7.774, 10.738], [1.165, 9.911, 11.012], [7.857, 3.202, 10.432], [9.776, 4.504, 12.944], [0.056, 8.493, 7.184], [9.87, 8.713, 5.732], [5.188, 0.104, 18.419], [1.03, 0.682, 11.953], [0.875, 4.482, 10.958], [8.202, 0.188, 13.32], [2.299, 0.224, 15.349], [0.139, 2.115, 14.312], [9.252, 5.818, 6.181], [8.962, 2.128, 6.666], [1.388, 8.447, 11.816], [7.744, 1.677, 12.976], [9.746, 4.379, 5.537], [3.961, 7.389, 8.895], [6.796, 8.162, 7.442], [7.65, 5.815, 6.586], [4.055, 0.388, 8.022], [0.745, 3.134, 7.444], [2.35, 9.953, 9.907], [5.155, 6.683, 21.432], [8.609, 4.306, 19.078], [1.944, 0.752, 17.385], [8.585, 5.64, 17.5], [5.154, 2.799, 22.905], [6.993, 8.372, 18.897], [3.405, 4.095, 22.535], [9.805, 3.815, 14.842], [1.655, 2.8, 22.907], [6.906, 9.346, 22.533], [10.405, 0.316, 21.147], [6.905, 2.846, 20.951], [6.858, 4.658, 17.126], [5.157, 8.052, 22.903], [5.155, 10.492, 22.957], [1.734, 1.694, 19.299], [3.403, 2.845, 20.95], [2.588, 6.04, 15.198], [3.405, 9.346, 22.533], [8.776, 9.47, 18.789], [6.903, 4.096, 22.535], [10.367, 3.086, 18.754], [1.429, 9.414, 18.246], [3.217, 2.286, 17.219], [3.405, 0.318, 21.143], [8.607, 1.795, 19.328], [8.653, 6.682, 21.433], [10.408, 8.096, 20.946], [10.484, 1.44, 17.427], [9.783, 3.991, 16.941], [10.405, 9.343, 22.534], [3.502, 2.434, 14.404], [3.406, 5.568, 21.146], [6.853, 7.219, 17.223], [4.989, 4.232, 18.728], [1.654, 6.682, 21.431], [1.498, 4.266, 18.738], [3.754, 10.196, 17.766], [5.107, 6.944, 19.259], [8.655, 8.051, 22.904], [8.654, 10.492, 22.962], [6.908, 3.198, 18.818], [4.247, 5.016, 15.938], [3.527, 7.179, 17.112], [10.406, 2.843, 20.953], [8.525, 0.634, 17.581], [10.448, 8.178, 18.845], [3.15, 3.278, 18.905], [8.876, 10.321, 15.895], [5.156, 1.432, 21.432], [3.406, 8.095, 20.948], [1.655, 5.241, 22.958], [5.154, 5.242, 22.96], [5.196, 5.916, 17.494], [1.655, 1.432, 21.435], [8.656, 2.801, 22.908], [5.197, 9.372, 19.479], [1.015, 7.343, 15.106], [8.651, 5.241, 22.961], [6.904, 5.568, 21.145], [1.652, 7.113, 19.32], [6.908, 8.096, 20.947], [1.654, 8.05, 22.902], [6.907, 0.32, 21.145], [1.656, 10.491, 22.96], [3.292, 8.286, 18.782], [10.404, 4.096, 22.537], [3.757, 0.36, 12.976], [6.536, 10.084, 17.595], [8.629, 6.934, 19.257], [8.657, 1.433, 21.436], [10.403, 5.568, 21.147], [5.828, 7.399, 13.872], [1.631, 3.055, 12.639], [7.126, 2.082, 17.18], [3.394, 6.455, 13.462], [9.057, 5.779, 15.377], [5.645, 3.072, 15.33], [9.129, 8.195, 14.47], [0.035, 10.204, 14.093], [9.865, 7.347, 17.058], [6.886, 9.22, 14.911]]}, "structure_after_r2SCAN": {"cell_angstrom": [10.5, 10.5, 28.0], "elements": "O O O O O O Si O O O O O Si Si O O Si O O Si O O Si Si O O O Si O Si Si O O O O O Si O O O Si O O Si Si Si O Si Si Si Si Si O O Si Si O O O O O Si O O Si O O O O O O O Hf O Hf Hf O Hf Hf Hf O Hf O O O O O O O Hf Hf O Hf Hf O O O O Hf O O O Hf O O O O Hf O O O O O Hf O O O Hf Hf Hf O Hf O O O Hf Hf O O O O O O O O O O Hf Hf O O O Hf O O Ac O O O Ac O Ac O Ac", "tags": "1101110100001111010000111111010101100110101000101111100111111001100000012111212122221221212121112122112121121112211121111222212211221222212111221111111111", "positions_angstrom": [[6.115, 3.435, 10.638], [4.768, 0.502, 15.248], [5.738, 10.232, 6.151], [1.084, 4.556, 14.769], [3.836, 2.758, 11.666], [4.473, 0.627, 10.504], [6.43, 6.566, 7.379], [8.487, 4.56, 10.462], [1.25, 0.537, 7.264], [0.655, 1.933, 5.143], [3.642, 8.702, 6.589], [6.142, 5.999, 8.901], [4.458, 1.246, 11.988], [4.826, 6.395, 9.832], [10.059, 1.356, 8.964], [5.005, 7.045, 11.317], [0.728, 7.141, 7.78], [2.281, 1.884, 9.297], [9.621, 7.134, 5.233], [8.644, 1.46, 8.118], [10.139, 5.967, 7.537], [3.02, 0.403, 5.471], [4.799, 4.023, 11.28], [3.351, 0.802, 14.538], [5.104, 4.816, 12.679], [8.194, 2.165, 11.542], [9.647, 6.701, 11.322], [9.637, 7.118, 15.301], [0.461, 9.756, 5.038], [4.705, 6.45, 12.846], [0.999, 1.764, 8.3], [4.078, 4.977, 10.197], [2.16, 6.698, 7.127], [0.937, 7.199, 9.376], [4.921, 1.5, 19.098], [4.944, 6.432, 6.664], [1.363, 0.512, 5.647], [7.73, 2.492, 8.94], [10.111, 9.256, 10.233], [7.773, 0.113, 7.892], [3.279, 0.565, 9.405], [8.379, 9.39, 5.721], [7.69, 2.759, 14.135], [7.14, 9.61, 6.778], [4.124, 10.233, 6.528], [3.674, 7.267, 7.3], [5.86, 1.567, 12.724], [10.28, 2.947, 6.128], [9.755, 5.058, 11.366], [0.153, 7.75, 10.673], [0.997, 9.894, 10.904], [7.682, 3.182, 10.384], [9.6, 4.503, 12.89], [0.056, 8.493, 7.184], [9.87, 8.713, 5.732], [4.837, 0.051, 18.348], [0.819, 0.658, 11.838], [0.647, 4.497, 10.85], [7.956, 0.16, 13.242], [2.02, 0.171, 15.27], [-0.099, 2.062, 14.242], [9.252, 5.818, 6.181], [8.962, 2.128, 6.666], [1.186, 8.463, 11.781], [7.527, 1.66, 12.929], [9.746, 4.379, 5.537], [3.961, 7.389, 8.895], [6.796, 8.162, 7.442], [7.65, 5.815, 6.586], [4.055, 0.388, 8.022], [0.745, 3.134, 7.444], [2.226, 9.923, 9.835], [4.798, 6.643, 21.349], [8.286, 4.266, 19.001], [1.596, 0.708, 17.271], [8.276, 5.587, 17.406], [4.797, 2.759, 22.823], [6.647, 8.331, 18.808], [3.047, 4.055, 22.453], [9.594, 3.756, 14.77], [1.298, 2.76, 22.825], [6.549, 9.306, 22.45], [10.048, 0.276, 21.064], [6.547, 2.805, 20.868], [6.538, 4.63, 17.078], [4.8, 8.011, 22.82], [4.797, 10.451, 22.875], [1.407, 1.633, 19.226], [3.046, 2.804, 20.868], [2.315, 6.01, 15.1], [3.048, 9.306, 22.45], [8.435, 9.43, 18.724], [6.545, 4.055, 22.453], [10.028, 3.038, 18.677], [1.075, 9.366, 18.149], [2.839, 2.246, 17.122], [3.048, 0.277, 21.061], [8.255, 1.751, 19.26], [8.296, 6.641, 21.351], [10.051, 8.056, 20.864], [10.143, 1.394, 17.38], [9.49, 3.942, 16.879], [10.048, 9.303, 22.452], [3.225, 2.394, 14.297], [3.049, 5.528, 21.064], [6.509, 7.197, 17.137], [4.639, 4.179, 18.638], [1.297, 6.641, 21.348], [1.163, 4.218, 18.71], [3.391, 10.158, 17.719], [4.761, 6.894, 19.187], [8.298, 8.01, 22.822], [8.297, 10.452, 22.88], [6.576, 3.164, 18.728], [3.957, 4.999, 15.851], [3.199, 7.153, 17.031], [10.049, 2.803, 20.871], [8.193, 0.586, 17.493], [10.098, 8.155, 18.754], [2.808, 3.214, 18.812], [8.582, 10.244, 15.839], [4.799, 1.392, 21.35], [3.049, 8.055, 20.866], [1.297, 5.201, 22.876], [4.797, 5.201, 22.877], [4.868, 5.882, 17.412], [1.298, 1.391, 21.352], [8.299, 2.761, 22.825], [4.845, 9.327, 19.417], [0.724, 7.306, 15.041], [8.294, 5.201, 22.879], [6.546, 5.527, 21.063], [1.301, 7.083, 19.248], [6.551, 8.056, 20.865], [1.297, 8.01, 22.819], [6.55, 0.279, 21.062], [1.299, 10.451, 22.878], [2.933, 8.245, 18.693], [10.047, 4.055, 22.454], [3.531, 0.301, 12.931], [6.199, 10.049, 17.546], [8.278, 6.892, 19.178], [8.3, 1.393, 21.354], [10.045, 5.528, 21.065], [5.568, 7.222, 13.918], [1.403, 3.022, 12.523], [6.816, 2.056, 17.104], [3.144, 6.359, 13.344], [8.792, 5.717, 15.317], [5.39, 3.061, 15.201], [8.823, 8.121, 14.379], [-0.227, 10.109, 13.97], [9.548, 7.309, 16.982], [6.589, 9.165, 14.812]]}, "run_times": ["melt and quench of 2 cells with the learned potential PET-MAD, 64 runs (154 atoms): 1,925 to 4,629 s each on 4 vCPUs (AMD EPYC, Intel Xeon).", "r²SCAN relaxation, 128 runs (154 atoms): 229 to 1,231 s each on 16 vCPUs (AMD EPYC, Intel Xeon).", "HSE06 single point, 4 runs (154 atoms): 626 to 1,275 s each on 16 vCPUs (AMD EPYC)."]}